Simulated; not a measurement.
{"material": "amorphous Al₂Sr₂O₅ on 4H-SiC", "family": "amorphous insulators on GaN and silicon carbide", "design": {"channel": "4H-SiC", "host": "Sr", "guest": "Al", "share": 0.5, "nitrogen": 0}, "what": "one periodic stack of amorphous Al₂Sr₂O₅ and 4H-SiC(0001), with two interfaces", "formula": "Al24Sr24C120H24O72Si120", "method": "Quenched from the melt with the learned potential PET-MAD, and partly relaxed in r²SCAN with the channel's inner planes held. The barriers use this stack's line-up, HSE06 edges for the channel, and dielectric-dependent PBE0 edges for the vibrating glass. The channel is two mirrored halves, whose backs are capped with hydrogen and face each other across a gap.", "check_against_measurements": {"summary": "Barriers for holes were compared with 18 photoemission values from three groups, mostly of simple oxides on GaN. A change of insulator within one group's values was 0.63 eV off, against 1.03 eV for predicting no change, but among the metal oxides alone it was hardly better than predicting no change. Barriers for electrons failed the same check (1.6 eV off, no better than no change), and oxynitrides, the interface's own dipole and the other properties are unchecked.", "properties": {"barrier for holes": {"bar": "missed, with an error in a change of 0.63 eV, where 0.5 was allowed and predicting no change gives 1.03", "least_change_taken_as_resolved": "0.65 eV"}}, "failed": {"barrier for electrons": "an error in a change of 1.63 eV, against a bar of 0.50 and 1.60 for predicting no change"}}, "known_limit": "Against 12 measured cases on GaN and SiC, ten of this method's conduction edges were within about 0.8 eV, as often high as low. MgO's was about 3 eV too low, and that of an oxide of Al and Ti 1.5 eV too high. So a change in the barrier for electrons between insulators was no better than predicting none.", "caveats": ["By our own rule, a cell is partly crystallised if its cations' strongest Bragg peak is over half a perfect crystal's. Glassy ones have 0.15 to 0.4 of it, and some lie between.", "The hybrid's gaps of these glasses can miss those of real films by about 2 eV either way. Silica's is 9.9 eV against a measured 8.9 (Afanas'ev and Stesmans, 2000), and MgO's barriers on GaN are 2.3 eV for holes and 0.1 for electrons, against a measured 1.2 and 2.8 (Supardan and colleagues, 2019)."], "against_photoemission": "This very pair wasn't compared. In the check's Al₂O₃ on 4H-SiC, the insulator's conduction edge over the channel's valence edge is 0.82 eV below one group's measured value, and the barrier for holes is 0.71 eV above one group's measured value. In the check's Al₂Hf₂O₇ on 4H-SiC, the insulator's conduction edge over the channel's valence edge is 0.24 eV below one group's measured value, and the barrier for holes is 1.01 eV above one group's measured value. This design may miss by another amount.", "quench_ps": 13.8, "partly_crystallised": false, "strongest_bragg_peak_of_the_cations": 0.157, "barriers_ev": {"electrons": 1.212, "holes": 1.795}, "r2scan_gap_at_one_k_point_ev": 1.386, "largest_force_left_ev_angstrom": 0.059, "structure_from_learned_potential": {"lattice_angstrom": [[9.228, 5.328, 0.0], [-9.228, 5.328, 0.0], [0.0, 0.0, 48.442]], "sites_fractional": [["Si", 0.9991, 0.5055, 0.5673], ["Si", 0.1719, 0.8382, 0.5654], ["Si", 0.0028, 0.0021, 0.5648], ["Si", 0.167, 0.332, 0.565], ["Si", 0.3374, 0.6698, 0.5658], ["Si", 0.3342, 0.1724, 0.5664], ["Si", 0.503, 0.5046, 0.5636], ["Si", 0.6717, 0.8397, 0.5657], ["Si", 0.5037, 0.0057, 0.5667], ["Si", 0.6678, 0.3367, 0.5657], ["Si", 0.8388, 0.6721, 0.5668], ["Si", 0.8361, 0.1716, 0.5672], ["C", 0.1693, 0.669, 0.5537], ["C", 0.3378, 0.0059, 0.5535], ["C", 0.1678, 0.1673, 0.5519], ["C", 0.3334, 0.5017, 0.5523], ["C", 0.5027, 0.8381, 0.5532], ["C", 0.5015, 0.3359, 0.5528], ["C", 0.6724, 0.6725, 0.5526], ["C", 0.8373, 0.0058, 0.5535], ["C", 0.6696, 0.1703, 0.553], ["C", 0.8338, 0.5038, 0.5534], ["C", 0.0031, 0.836, 0.5526], ["C", 0.0011, 0.3381, 0.5539], ["Si", 0.167, 0.6666, 0.5141], ["Si", 0.3342, 0.0012, 0.5141], ["Si", 0.1668, 0.1664, 0.5134], ["Si", 0.3329, 0.5003, 0.5135], ["Si", 0.5002, 0.8342, 0.514], ["Si", 0.5001, 0.3332, 0.5137], ["Si", 0.6682, 0.6679, 0.5137], ["Si", 0.8339, 0.0012, 0.514], ["Si", 0.6671, 0.167, 0.514], ["Si", 0.8333, 0.5006, 0.514], ["Si", 0.0002, 0.8335, 0.5137], ["Si", 0.9997, 0.3342, 0.5143], ["C", 0.1667, 0.5, 0.5008], ["C", 0.3333, 0.8333, 0.5008], ["C", 0.1667, 1.0, 0.5008], ["C", 0.3333, 0.3333, 0.5008], ["C", 0.5, 0.6667, 0.5008], ["C", 0.5, 0.1667, 0.5008], ["C", 0.6667, 0.5, 0.5008], ["C", 0.8333, 0.8333, 0.5008], ["C", 0.6667, 1.0, 0.5008], ["C", 0.8333, 0.3333, 0.5008], ["C", 0.0, 0.6667, 0.5008], ["C", 0.0, 0.1667, 0.5008], ["Si", 0.1667, 0.5, 0.4618], ["Si", 0.3333, 0.8333, 0.4618], ["Si", 0.1667, 1.0, 0.4618], ["Si", 0.3333, 0.3333, 0.4618], ["Si", 0.5, 0.6667, 0.4618], ["Si", 0.5, 0.1667, 0.4618], ["Si", 0.6667, 0.5, 0.4618], ["Si", 0.8333, 0.8333, 0.4618], ["Si", 0.6667, 1.0, 0.4618], ["Si", 0.8333, 0.3333, 0.4618], ["Si", 0.0, 0.6667, 0.4618], ["Si", 0.0, 0.1667, 0.4618], ["C", 0.1667, 0.6667, 0.4487], ["C", 0.3333, 0.0, 0.4487], ["C", 0.1667, 0.1667, 0.4487], ["C", 0.3333, 0.5, 0.4487], ["C", 0.5, 0.8333, 0.4487], ["C", 0.5, 0.3333, 0.4487], ["C", 0.6667, 0.6667, 0.4487], ["C", 0.8333, 0.0, 0.4487], ["C", 0.6667, 0.1667, 0.4487], ["C", 0.8333, 0.5, 0.4487], ["C", 0.0, 0.8333, 0.4487], ["C", 0.0, 0.3333, 0.4487], ["Si", 0.1667, 0.6667, 0.4098], ["Si", 0.3333, 0.0, 0.4098], ["Si", 0.1667, 0.1667, 0.4098], ["Si", 0.3333, 0.5, 0.4098], ["Si", 0.5, 0.8333, 0.4098], ["Si", 0.5, 0.3333, 0.4098], ["Si", 0.6667, 0.6667, 0.4098], ["Si", 0.8333, 0.0, 0.4098], ["Si", 0.6667, 0.1667, 0.4098], ["Si", 0.8333, 0.5, 0.4098], ["Si", 0.0, 0.8333, 0.4098], ["Si", 0.0, 0.3333, 0.4098], ["C", 1.0, 0.5, 0.3969], ["C", 0.1667, 0.8333, 0.3969], ["C", 0.0, 0.0, 0.3969], ["C", 0.1667, 0.3333, 0.3969], ["C", 0.3333, 0.6667, 0.3969], ["C", 0.3333, 0.1667, 0.3969], ["C", 0.5, 0.5, 0.3969], ["C", 0.6667, 0.8333, 0.3969], ["C", 0.5, 1.0, 0.3969], ["C", 0.6667, 0.3333, 0.3969], ["C", 0.8333, 0.6667, 0.3969], ["C", 0.8333, 0.1667, 0.3969], ["Si", 1.0, 0.5, 0.3578], ["Si", 0.1667, 0.8333, 0.3578], ["Si", 0.0, 0.0, 0.3578], ["Si", 0.1667, 0.3333, 0.3578], ["Si", 0.3333, 0.6667, 0.3578], ["Si", 0.3333, 0.1667, 0.3578], ["Si", 0.5, 0.5, 0.3578], ["Si", 0.6667, 0.8333, 0.3578], ["Si", 0.5, 1.0, 0.3578], ["Si", 0.6667, 0.3333, 0.3578], ["Si", 0.8333, 0.6667, 0.3578], ["Si", 0.8333, 0.1667, 0.3578], ["C", 0.1667, 0.6667, 0.3448], ["C", 0.3333, 0.0, 0.3448], ["C", 0.1667, 0.1667, 0.3448], ["C", 0.3333, 0.5, 0.3448], ["C", 0.5, 0.8333, 0.3448], ["C", 0.5, 0.3333, 0.3448], ["C", 0.6667, 0.6667, 0.3448], ["C", 0.8333, 0.0, 0.3448], ["C", 0.6667, 0.1667, 0.3448], ["C", 0.8333, 0.5, 0.3448], ["C", 0.0, 0.8333, 0.3448], ["C", 0.0, 0.3333, 0.3448], ["H", 0.1667, 0.6667, 0.3227], ["H", 0.3333, 0.0, 0.3227], ["H", 0.1667, 0.1667, 0.3227], ["H", 0.3333, 0.5, 0.3227], ["H", 0.5, 0.8333, 0.3227], ["H", 0.5, 0.3333, 0.3227], ["H", 0.6667, 0.6667, 0.3227], ["H", 0.8333, 0.0, 0.3227], ["H", 0.6667, 0.1667, 0.3227], ["H", 0.8333, 0.5, 0.3227], ["H", 0.0, 0.8333, 0.3227], ["H", 0.0, 0.3333, 0.3227], ["Si", 0.9982, 0.4994, 0.0078], ["Si", 0.1649, 0.8371, 0.0012], ["Si", 0.0003, 0.0104, 0.9991], ["Si", 0.1691, 0.3344, 0.0027], ["Si", 0.3331, 0.6674, 0.9993], ["Si", 0.3329, 0.1667, 0.9987], ["Si", 0.5003, 0.5016, 0.9992], ["Si", 0.667, 0.8352, 0.9963], ["Si", 0.4975, 0.0011, 0.9985], ["Si", 0.6667, 0.339, 0.9979], ["Si", 0.8359, 0.6729, 0.9974], ["Si", 0.8297, 0.1637, 0.0003], ["C", 0.1666, 0.6681, 0.013], ["C", 0.3335, 0.0016, 0.0133], ["C", 0.1692, 0.1689, 0.0136], ["C", 0.3344, 0.5032, 0.0135], ["C", 0.4991, 0.8346, 0.0113], ["C", 0.4992, 0.3344, 0.012], ["C", 0.6674, 0.6683, 0.0113], ["C", 0.8305, 0.9996, 0.013], ["C", 0.6647, 0.169, 0.0116], ["C", 0.8333, 0.504, 0.0127], ["C", 0.999, 0.8391, 0.0121], ["C", 0.9988, 0.332, 0.0137], ["Si", 0.1676, 0.6677, 0.0528], ["Si", 0.3337, 0.0009, 0.0519], ["Si", 0.1676, 0.1665, 0.0522], ["Si", 0.3347, 0.501, 0.0522], ["Si", 0.5006, 0.8337, 0.051], ["Si", 0.4996, 0.3332, 0.0513], ["Si", 0.6671, 0.6675, 0.0509], ["Si", 0.832, 0.9988, 0.0516], ["Si", 0.6654, 0.1663, 0.0513], ["Si", 0.8323, 0.5008, 0.0524], ["Si", 0.9991, 0.8349, 0.0514], ["Si", 0.9994, 0.3321, 0.0531], ["C", 0.1667, 0.5, 0.0649], ["C", 0.3333, 0.8333, 0.0649], ["C", 0.1667, 1.0, 0.0649], ["C", 0.3333, 0.3333, 0.0649], ["C", 0.5, 0.6667, 0.0649], ["C", 0.5, 0.1667, 0.0649], ["C", 0.6667, 0.5, 0.0649], ["C", 0.8333, 0.8333, 0.0649], ["C", 0.6667, 1.0, 0.0649], ["C", 0.8333, 0.3333, 0.0649], ["C", 0.0, 0.6667, 0.0649], ["C", 0.0, 0.1667, 0.0649], ["Si", 0.1667, 0.5, 0.104], ["Si", 0.3333, 0.8333, 0.104], ["Si", 0.1667, 1.0, 0.104], ["Si", 0.3333, 0.3333, 0.104], ["Si", 0.5, 0.6667, 0.104], ["Si", 0.5, 0.1667, 0.104], ["Si", 0.6667, 0.5, 0.104], ["Si", 0.8333, 0.8333, 0.104], ["Si", 0.6667, 1.0, 0.104], ["Si", 0.8333, 0.3333, 0.104], ["Si", 0.0, 0.6667, 0.104], ["Si", 0.0, 0.1667, 0.104], ["C", 0.1667, 0.6667, 0.117], ["C", 0.3333, 0.0, 0.117], ["C", 0.1667, 0.1667, 0.117], ["C", 0.3333, 0.5, 0.117], ["C", 0.5, 0.8333, 0.117], ["C", 0.5, 0.3333, 0.117], ["C", 0.6667, 0.6667, 0.117], ["C", 0.8333, 0.0, 0.117], ["C", 0.6667, 0.1667, 0.117], ["C", 0.8333, 0.5, 0.117], ["C", 0.0, 0.8333, 0.117], ["C", 0.0, 0.3333, 0.117], ["Si", 0.1667, 0.6667, 0.1559], ["Si", 0.3333, 0.0, 0.1559], ["Si", 0.1667, 0.1667, 0.1559], ["Si", 0.3333, 0.5, 0.1559], ["Si", 0.5, 0.8333, 0.1559], ["Si", 0.5, 0.3333, 0.1559], ["Si", 0.6667, 0.6667, 0.1559], ["Si", 0.8333, 0.0, 0.1559], ["Si", 0.6667, 0.1667, 0.1559], ["Si", 0.8333, 0.5, 0.1559], ["Si", 0.0, 0.8333, 0.1559], ["Si", 0.0, 0.3333, 0.1559], ["C", 1.0, 0.5, 0.1688], ["C", 0.1667, 0.8333, 0.1688], ["C", 0.0, 0.0, 0.1688], ["C", 0.1667, 0.3333, 0.1688], ["C", 0.3333, 0.6667, 0.1688], ["C", 0.3333, 0.1667, 0.1688], ["C", 0.5, 0.5, 0.1688], ["C", 0.6667, 0.8333, 0.1688], ["C", 0.5, 1.0, 0.1688], ["C", 0.6667, 0.3333, 0.1688], ["C", 0.8333, 0.6667, 0.1688], ["C", 0.8333, 0.1667, 0.1688], ["Si", 1.0, 0.5, 0.2079], ["Si", 0.1667, 0.8333, 0.2079], ["Si", 0.0, 0.0, 0.2079], ["Si", 0.1667, 0.3333, 0.2079], ["Si", 0.3333, 0.6667, 0.2079], ["Si", 0.3333, 0.1667, 0.2079], ["Si", 0.5, 0.5, 0.2079], ["Si", 0.6667, 0.8333, 0.2079], ["Si", 0.5, 1.0, 0.2079], ["Si", 0.6667, 0.3333, 0.2079], ["Si", 0.8333, 0.6667, 0.2079], ["Si", 0.8333, 0.1667, 0.2079], ["C", 0.1667, 0.6667, 0.2209], ["C", 0.3333, 0.0, 0.2209], ["C", 0.1667, 0.1667, 0.2209], ["C", 0.3333, 0.5, 0.2209], ["C", 0.5, 0.8333, 0.2209], ["C", 0.5, 0.3333, 0.2209], ["C", 0.6667, 0.6667, 0.2209], ["C", 0.8333, 0.0, 0.2209], ["C", 0.6667, 0.1667, 0.2209], ["C", 0.8333, 0.5, 0.2209], ["C", 0.0, 0.8333, 0.2209], ["C", 0.0, 0.3333, 0.2209], ["H", 0.1667, 0.6667, 0.243], ["H", 0.3333, 0.0, 0.243], ["H", 0.1667, 0.1667, 0.243], ["H", 0.3333, 0.5, 0.243], ["H", 0.5, 0.8333, 0.243], ["H", 0.5, 0.3333, 0.243], ["H", 0.6667, 0.6667, 0.243], ["H", 0.8333, 0.0, 0.243], ["H", 0.6667, 0.1667, 0.243], ["H", 0.8333, 0.5, 0.243], ["H", 0.0, 0.8333, 0.243], ["H", 0.0, 0.3333, 0.243], ["O", 0.0011, 0.3687, 0.9296], ["O", 0.9452, 0.4498, 0.6543], ["O", 0.5886, 0.7499, 0.6969], ["Sr", 0.3026, 0.0072, 0.7349], ["Al", 0.3413, 0.0953, 0.8289], ["Sr", 0.7838, 0.0451, 0.8651], ["O", 0.7188, 0.7774, 0.7681], ["O", 0.9618, 0.9684, 0.6839], ["Al", 0.1881, 0.2981, 0.6852], ["O", 0.9905, 0.5144, 0.601], ["O", 0.1662, 0.6481, 0.7939], ["O", 0.9757, 0.195, 0.8336], ["Al", 0.7696, 0.3642, 0.6684], ["Al", 0.1169, 0.3613, 0.9022], ["O", 0.1368, 0.5016, 0.8776], ["O", 0.3182, 0.6471, 0.9653], ["O", 0.6648, 0.3284, 0.6], ["Sr", 0.9158, 0.2712, 0.7419], ["Sr", 0.5011, 0.8475, 0.9237], ["O", 0.3264, 0.1467, 0.965], ["O", 0.0853, 0.8178, 0.7712], ["Sr", 0.3291, 0.2194, 0.9027], ["O", 0.9272, 0.6892, 0.9052], ["O", 0.4778, 0.4969, 0.9654], ["Al", 0.1614, 0.1604, 0.618], ["O", 0.9928, 0.5326, 0.7415], ["O", 0.2223, 0.1612, 0.8225], ["Al", 0.0064, 0.2119, 0.9483], ["Al", 0.6725, 0.1789, 0.6147], ["Al", 0.1428, 0.016, 0.6771], ["O", 0.5065, 0.5195, 0.597], ["O", 0.0133, 0.9993, 0.5996], ["O", 0.3171, 0.6963, 0.6634], ["Sr", 0.8942, 0.8805, 0.9288], ["O", 0.1679, 0.339, 0.9685], ["O", 0.8456, 0.1726, 0.9671], ["Al", 0.4431, 0.648, 0.6747], ["Sr", 0.3347, 0.9063, 0.6409], ["Al", 0.3134, 0.513, 0.865], ["O", 0.8231, 0.1721, 0.6013], ["O", 0.6796, 0.3645, 0.9653], ["O", 0.0075, 0.048, 0.9664], ["Al", 0.3199, 0.4912, 0.9525], ["Sr", 0.5089, 0.7667, 0.74], ["Al", 0.5842, 0.7186, 0.8706], ["O", 0.2072, 0.3085, 0.8741], ["O", 0.1729, 0.8352, 0.9677], ["O", 0.325, 0.1852, 0.6002], ["O", 0.6192, 0.0723, 0.8934], ["Sr", 0.7097, 0.5512, 0.8423], ["O", 0.7291, 0.4847, 0.6499], ["O", 0.0286, 0.2834, 0.6977], ["O", 0.1489, 0.2514, 0.6488], ["Sr", 0.4898, 0.3973, 0.7169], ["Sr", 0.2776, 0.3158, 0.7806], ["O", 0.406, 0.1279, 0.8627], ["O", 0.0037, 0.7297, 0.645], ["Al", 0.1589, 0.2635, 0.8395], ["O", 0.1588, 0.0156, 0.64], ["O", 0.5341, 0.6339, 0.6453], ["O", 0.5858, 0.4694, 0.7985], ["O", 0.2525, 0.1815, 0.6967], ["Sr", 0.1089, 0.6623, 0.6917], ["Sr", 0.658, 0.5428, 0.9244], ["O", 0.8876, 0.6798, 0.7104], ["Al", 0.6562, 0.1783, 0.814], ["Sr", 0.4222, 0.7832, 0.8191], ["Sr", 0.4911, 0.3748, 0.6339], ["Al", 0.1322, 0.6815, 0.7595], ["O", 0.7155, 0.2679, 0.8468], ["O", 0.6663, 0.8333, 0.5994], ["O", 0.1601, 0.3089, 0.5983], ["O", 0.2837, 0.7706, 0.7384], ["O", 0.6041, 0.3263, 0.9001], ["Sr", 0.1612, 0.4835, 0.6315], ["Sr", 0.026, 0.6145, 0.9395], ["O", 0.6742, 0.801, 0.9012], ["Sr", 0.1458, 0.7798, 0.8754], ["O", 0.6718, 0.19, 0.651], ["O", 0.8478, 0.6751, 0.9643], ["O", 0.5157, 0.0233, 0.6011], ["Al", 0.898, 0.5575, 0.6286], ["O", 0.356, 0.6705, 0.6001], ["O", 0.3476, 0.466, 0.6859], ["O", 0.4535, 0.5337, 0.7543], ["O", 0.696, 0.491, 0.7517], ["O", 0.256, 0.9032, 0.8252], ["O", 0.6672, 0.8388, 0.9632], ["O", 0.0302, 0.1604, 0.9146], ["O", 0.4403, 0.2388, 0.7555], ["Al", 0.5907, 0.3243, 0.779], ["O", 0.6455, 0.011, 0.8149], ["O", 0.8651, 0.6863, 0.601], ["O", 0.2986, 0.4573, 0.9182], ["O", 0.2853, 0.9451, 0.9166], ["O", 0.2558, 0.4521, 0.8286], ["Al", 0.3151, 0.9871, 0.9508], ["O", 0.7015, 0.7966, 0.8426], ["Sr", 0.8536, 0.9779, 0.8027], ["Al", 0.1058, 0.7708, 0.8067], ["Al", 0.5193, 0.6773, 0.612], ["Sr", 0.8835, 0.1251, 0.6618], ["O", 0.0052, 0.1295, 0.7629], ["Al", 0.8316, 0.5202, 0.728], ["Sr", 0.7203, 0.2313, 0.9321], ["O", 0.4916, 0.1765, 0.8065], ["O", 0.1738, 0.8447, 0.599], ["Sr", 0.0023, 0.4425, 0.8295], ["O", 0.2283, 0.9212, 0.688], ["O", 0.9751, 0.6706, 0.8314], ["O", 0.482, 0.001, 0.9643], ["Al", 0.6232, 0.5883, 0.7703], ["Al", 0.0364, 0.8543, 0.6179], ["O", 0.7435, 0.2942, 0.7851], ["Sr", 0.931, 0.8957, 0.7375], ["Al", 0.585, 0.1967, 0.8751], ["O", 0.4139, 0.7166, 0.8666], ["O", 0.7483, 0.3684, 0.7043], ["Sr", 0.7825, 0.7248, 0.671], ["O", 0.4964, 0.5283, 0.8706]]}, "structure_after_r2scan": {"lattice_angstrom": [[9.228, 5.328, 0.0], [-9.228, 5.328, 0.0], [0.0, 0.0, 48.442]], "sites_fractional": [["Si", 0.9976, 0.5018, 0.5671], ["Si", 0.1702, 0.8349, 0.5654], ["Si", 0.0008, 0.9981, 0.5649], ["Si", 0.1656, 0.328, 0.5651], ["Si", 0.3358, 0.6662, 0.5659], ["Si", 0.3321, 0.1682, 0.5664], ["Si", 0.5014, 0.5011, 0.5637], ["Si", 0.6691, 0.8354, 0.566], ["Si", 0.5012, 0.0013, 0.5664], ["Si", 0.6662, 0.3327, 0.5656], ["Si", 0.837, 0.6684, 0.5666], ["Si", 0.8346, 0.1679, 0.5669], ["C", 0.168, 0.6661, 0.5537], ["C", 0.3358, 0.0025, 0.5534], ["C", 0.166, 0.1637, 0.5518], ["C", 0.332, 0.4983, 0.5524], ["C", 0.501, 0.8346, 0.5531], ["C", 0.5, 0.3328, 0.5529], ["C", 0.6707, 0.6691, 0.5527], ["C", 0.8353, 0.0018, 0.5536], ["C", 0.6679, 0.1668, 0.5528], ["C", 0.8322, 0.5003, 0.5533], ["C", 0.0016, 0.8329, 0.5525], ["C", 0.0003, 0.3352, 0.5539], ["Si", 0.1669, 0.6661, 0.5142], ["Si", 0.3339, 0.0007, 0.5141], ["Si", 0.1666, 0.1658, 0.5134], ["Si", 0.3325, 0.4997, 0.5137], ["Si", 0.5, 0.8337, 0.514], ["Si", 0.4998, 0.3327, 0.5138], ["Si", 0.6681, 0.6674, 0.5138], ["Si", 0.8335, 0.0004, 0.5141], ["Si", 0.6669, 0.1665, 0.514], ["Si", 0.833, 0.5001, 0.5141], ["Si", 0.0, 0.8331, 0.5137], ["Si", 0.9997, 0.3338, 0.5143], ["C", 0.1667, 0.5, 0.5008], ["C", 0.3333, 0.8333, 0.5008], ["C", 0.1667, 1.0, 0.5008], ["C", 0.3333, 0.3333, 0.5008], ["C", 0.5, 0.6667, 0.5008], ["C", 0.5, 0.1667, 0.5008], ["C", 0.6667, 0.5, 0.5008], ["C", 0.8333, 0.8333, 0.5008], ["C", 0.6667, 1.0, 0.5008], ["C", 0.8333, 0.3333, 0.5008], ["C", 0.0, 0.6667, 0.5008], ["C", 0.0, 0.1667, 0.5008], ["Si", 0.1667, 0.5, 0.4618], ["Si", 0.3333, 0.8333, 0.4618], ["Si", 0.1667, 1.0, 0.4618], ["Si", 0.3333, 0.3333, 0.4618], ["Si", 0.5, 0.6667, 0.4618], ["Si", 0.5, 0.1667, 0.4618], ["Si", 0.6667, 0.5, 0.4618], ["Si", 0.8333, 0.8333, 0.4618], ["Si", 0.6667, 1.0, 0.4618], ["Si", 0.8333, 0.3333, 0.4618], ["Si", 0.0, 0.6667, 0.4618], ["Si", 0.0, 0.1667, 0.4618], ["C", 0.1667, 0.6667, 0.4487], ["C", 0.3333, 0.0, 0.4487], ["C", 0.1667, 0.1667, 0.4487], ["C", 0.3333, 0.5, 0.4487], ["C", 0.5, 0.8333, 0.4487], ["C", 0.5, 0.3333, 0.4487], ["C", 0.6667, 0.6667, 0.4487], ["C", 0.8333, 0.0, 0.4487], ["C", 0.6667, 0.1667, 0.4487], ["C", 0.8333, 0.5, 0.4487], ["C", 0.0, 0.8333, 0.4487], ["C", 0.0, 0.3333, 0.4487], ["Si", 0.1667, 0.6667, 0.4098], ["Si", 0.3333, 0.0, 0.4098], ["Si", 0.1667, 0.1667, 0.4098], ["Si", 0.3333, 0.5, 0.4098], ["Si", 0.5, 0.8333, 0.4098], ["Si", 0.5, 0.3333, 0.4098], ["Si", 0.6667, 0.6667, 0.4098], ["Si", 0.8333, 0.0, 0.4098], ["Si", 0.6667, 0.1667, 0.4098], ["Si", 0.8333, 0.5, 0.4098], ["Si", 0.0, 0.8333, 0.4098], ["Si", 0.0, 0.3333, 0.4098], ["C", 1.0, 0.5, 0.3969], ["C", 0.1667, 0.8333, 0.3969], ["C", 0.0, 0.0, 0.3969], ["C", 0.1667, 0.3333, 0.3969], ["C", 0.3333, 0.6667, 0.3969], ["C", 0.3333, 0.1667, 0.3969], ["C", 0.5, 0.5, 0.3969], ["C", 0.6667, 0.8333, 0.3969], ["C", 0.5, 1.0, 0.3969], ["C", 0.6667, 0.3333, 0.3969], ["C", 0.8333, 0.6667, 0.3969], ["C", 0.8333, 0.1667, 0.3969], ["Si", 1.0, 0.5, 0.3578], ["Si", 0.1667, 0.8333, 0.3578], ["Si", 0.0, 0.0, 0.3578], ["Si", 0.1667, 0.3333, 0.3578], ["Si", 0.3333, 0.6667, 0.3578], ["Si", 0.3333, 0.1667, 0.3578], ["Si", 0.5, 0.5, 0.3578], ["Si", 0.6667, 0.8333, 0.3578], ["Si", 0.5, 1.0, 0.3578], ["Si", 0.6667, 0.3333, 0.3578], ["Si", 0.8333, 0.6667, 0.3578], ["Si", 0.8333, 0.1667, 0.3578], ["C", 0.1667, 0.6667, 0.3448], ["C", 0.3333, 0.0, 0.3448], ["C", 0.1667, 0.1667, 0.3448], ["C", 0.3333, 0.5, 0.3448], ["C", 0.5, 0.8333, 0.3448], ["C", 0.5, 0.3333, 0.3448], ["C", 0.6667, 0.6667, 0.3448], ["C", 0.8333, 0.0, 0.3448], ["C", 0.6667, 0.1667, 0.3448], ["C", 0.8333, 0.5, 0.3448], ["C", 0.0, 0.8333, 0.3448], ["C", 0.0, 0.3333, 0.3448], ["H", 0.1667, 0.6667, 0.3227], ["H", 0.3333, 0.0, 0.3227], ["H", 0.1667, 0.1667, 0.3227], ["H", 0.3333, 0.5, 0.3227], ["H", 0.5, 0.8333, 0.3227], ["H", 0.5, 0.3333, 0.3227], ["H", 0.6667, 0.6667, 0.3227], ["H", 0.8333, 0.0, 0.3227], ["H", 0.6667, 0.1667, 0.3227], ["H", 0.8333, 0.5, 0.3227], ["H", 0.0, 0.8333, 0.3227], ["H", 0.0, 0.3333, 0.3227], ["Si", 0.9974, 0.4968, 0.0087], ["Si", 0.1639, 0.835, 0.0009], ["Si", 0.9994, 0.0071, 0.9994], ["Si", 0.1677, 0.3307, 0.0026], ["Si", 0.332, 0.6629, 0.9988], ["Si", 0.3323, 0.164, 0.9987], ["Si", 0.4991, 0.4987, 0.9988], ["Si", 0.6666, 0.8332, 0.9968], ["Si", 0.4966, 0.9977, 0.9986], ["Si", 0.6667, 0.3351, 0.9975], ["Si", 0.8336, 0.6696, 0.9981], ["Si", 0.8283, 0.1609, 0.0008], ["C", 0.1662, 0.6659, 0.0127], ["C", 0.3326, 0.9989, 0.0132], ["C", 0.1686, 0.1663, 0.0137], ["C", 0.3332, 0.4999, 0.0133], ["C", 0.4976, 0.8312, 0.0112], ["C", 0.4995, 0.3324, 0.0116], ["C", 0.6657, 0.6657, 0.0115], ["C", 0.8302, 0.9975, 0.0133], ["C", 0.6636, 0.1661, 0.0117], ["C", 0.832, 0.5007, 0.0128], ["C", 0.9982, 0.8364, 0.0122], ["C", 0.9982, 0.3298, 0.0139], ["Si", 0.1676, 0.6674, 0.0528], ["Si", 0.3335, 0.0005, 0.0518], ["Si", 0.1677, 0.1661, 0.0521], ["Si", 0.3346, 0.5004, 0.052], ["Si", 0.5001, 0.8328, 0.0509], ["Si", 0.4996, 0.3326, 0.051], ["Si", 0.6667, 0.6671, 0.0509], ["Si", 0.8318, 0.9983, 0.0517], ["Si", 0.6649, 0.1657, 0.0512], ["Si", 0.8319, 0.5001, 0.0525], ["Si", 0.9991, 0.8348, 0.0514], ["Si", 0.9994, 0.3318, 0.0533], ["C", 0.1667, 0.5, 0.0649], ["C", 0.3333, 0.8333, 0.0649], ["C", 0.1667, 1.0, 0.0649], ["C", 0.3333, 0.3333, 0.0649], ["C", 0.5, 0.6667, 0.0649], ["C", 0.5, 0.1667, 0.0649], ["C", 0.6667, 0.5, 0.0649], ["C", 0.8333, 0.8333, 0.0649], ["C", 0.6667, 1.0, 0.0649], ["C", 0.8333, 0.3333, 0.0649], ["C", 0.0, 0.6667, 0.0649], ["C", 0.0, 0.1667, 0.0649], ["Si", 0.1667, 0.5, 0.104], ["Si", 0.3333, 0.8333, 0.104], ["Si", 0.1667, 1.0, 0.104], ["Si", 0.3333, 0.3333, 0.104], ["Si", 0.5, 0.6667, 0.104], ["Si", 0.5, 0.1667, 0.104], ["Si", 0.6667, 0.5, 0.104], ["Si", 0.8333, 0.8333, 0.104], ["Si", 0.6667, 1.0, 0.104], ["Si", 0.8333, 0.3333, 0.104], ["Si", 0.0, 0.6667, 0.104], ["Si", 0.0, 0.1667, 0.104], ["C", 0.1667, 0.6667, 0.117], ["C", 0.3333, 0.0, 0.117], ["C", 0.1667, 0.1667, 0.117], ["C", 0.3333, 0.5, 0.117], ["C", 0.5, 0.8333, 0.117], ["C", 0.5, 0.3333, 0.117], ["C", 0.6667, 0.6667, 0.117], ["C", 0.8333, 0.0, 0.117], ["C", 0.6667, 0.1667, 0.117], ["C", 0.8333, 0.5, 0.117], ["C", 0.0, 0.8333, 0.117], ["C", 0.0, 0.3333, 0.117], ["Si", 0.1667, 0.6667, 0.1559], ["Si", 0.3333, 0.0, 0.1559], ["Si", 0.1667, 0.1667, 0.1559], ["Si", 0.3333, 0.5, 0.1559], ["Si", 0.5, 0.8333, 0.1559], ["Si", 0.5, 0.3333, 0.1559], ["Si", 0.6667, 0.6667, 0.1559], ["Si", 0.8333, 0.0, 0.1559], ["Si", 0.6667, 0.1667, 0.1559], ["Si", 0.8333, 0.5, 0.1559], ["Si", 0.0, 0.8333, 0.1559], ["Si", 0.0, 0.3333, 0.1559], ["C", 1.0, 0.5, 0.1688], ["C", 0.1667, 0.8333, 0.1688], ["C", 0.0, 0.0, 0.1688], ["C", 0.1667, 0.3333, 0.1688], ["C", 0.3333, 0.6667, 0.1688], ["C", 0.3333, 0.1667, 0.1688], ["C", 0.5, 0.5, 0.1688], ["C", 0.6667, 0.8333, 0.1688], ["C", 0.5, 1.0, 0.1688], ["C", 0.6667, 0.3333, 0.1688], ["C", 0.8333, 0.6667, 0.1688], ["C", 0.8333, 0.1667, 0.1688], ["Si", 1.0, 0.5, 0.2079], ["Si", 0.1667, 0.8333, 0.2079], ["Si", 0.0, 0.0, 0.2079], ["Si", 0.1667, 0.3333, 0.2079], ["Si", 0.3333, 0.6667, 0.2079], ["Si", 0.3333, 0.1667, 0.2079], ["Si", 0.5, 0.5, 0.2079], ["Si", 0.6667, 0.8333, 0.2079], ["Si", 0.5, 1.0, 0.2079], ["Si", 0.6667, 0.3333, 0.2079], ["Si", 0.8333, 0.6667, 0.2079], ["Si", 0.8333, 0.1667, 0.2079], ["C", 0.1667, 0.6667, 0.2209], ["C", 0.3333, 0.0, 0.2209], ["C", 0.1667, 0.1667, 0.2209], ["C", 0.3333, 0.5, 0.2209], ["C", 0.5, 0.8333, 0.2209], ["C", 0.5, 0.3333, 0.2209], ["C", 0.6667, 0.6667, 0.2209], ["C", 0.8333, 0.0, 0.2209], ["C", 0.6667, 0.1667, 0.2209], ["C", 0.8333, 0.5, 0.2209], ["C", 0.0, 0.8333, 0.2209], ["C", 0.0, 0.3333, 0.2209], ["H", 0.1667, 0.6667, 0.243], ["H", 0.3333, 0.0, 0.243], ["H", 0.1667, 0.1667, 0.243], ["H", 0.3333, 0.5, 0.243], ["H", 0.5, 0.8333, 0.243], ["H", 0.5, 0.3333, 0.243], ["H", 0.6667, 0.6667, 0.243], ["H", 0.8333, 0.0, 0.243], ["H", 0.6667, 0.1667, 0.243], ["H", 0.8333, 0.5, 0.243], ["H", 0.0, 0.8333, 0.243], ["H", 0.0, 0.3333, 0.243], ["O", 0.0024, 0.3597, 0.9301], ["O", 0.9396, 0.4367, 0.6541], ["O", 0.5808, 0.7389, 0.6981], ["Sr", 0.2892, 0.9655, 0.7369], ["Al", 0.3369, 0.0512, 0.8289], ["Sr", 0.8042, 0.0095, 0.8708], ["O", 0.7071, 0.7329, 0.7692], ["O", 0.9521, 0.9477, 0.6845], ["Al", 0.1837, 0.2853, 0.6851], ["O", 0.9878, 0.5079, 0.6008], ["O", 0.1504, 0.602, 0.7943], ["O", 0.9689, 0.1488, 0.8345], ["Al", 0.7628, 0.3484, 0.6676], ["Al", 0.1058, 0.3368, 0.9022], ["O", 0.1265, 0.4683, 0.8762], ["O", 0.3141, 0.6367, 0.9647], ["O", 0.6618, 0.321, 0.5998], ["Sr", 0.9122, 0.2382, 0.7435], ["Sr", 0.5052, 0.8319, 0.9254], ["O", 0.327, 0.1428, 0.9651], ["O", 0.0723, 0.7759, 0.7728], ["Sr", 0.3486, 0.2028, 0.8988], ["O", 0.9272, 0.6665, 0.9072], ["O", 0.4758, 0.4925, 0.9651], ["Al", 0.1573, 0.1511, 0.6181], ["O", 0.9793, 0.4964, 0.7412], ["O", 0.22, 0.1215, 0.8246], ["Al", 0.9997, 0.1983, 0.9487], ["Al", 0.6688, 0.1699, 0.614], ["Al", 0.1339, 0.9971, 0.6778], ["O", 0.5044, 0.5145, 0.5972], ["O", 0.0105, 0.9925, 0.5996], ["O", 0.3104, 0.6816, 0.6635], ["Sr", 0.893, 0.8613, 0.9308], ["O", 0.164, 0.3297, 0.9685], ["O", 0.8442, 0.1683, 0.9677], ["Al", 0.437, 0.6354, 0.6756], ["Sr", 0.3279, 0.8919, 0.6408], ["Al", 0.3057, 0.4757, 0.8656], ["O", 0.8207, 0.1666, 0.6009], ["O", 0.6843, 0.357, 0.9646], ["O", 0.0056, 0.0406, 0.9665], ["Al", 0.3145, 0.4782, 0.9518], ["Sr", 0.4917, 0.7229, 0.7423], ["Al", 0.5774, 0.6802, 0.8721], ["O", 0.1949, 0.2717, 0.8754], ["O", 0.1713, 0.8316, 0.9674], ["O", 0.3213, 0.1777, 0.6003], ["O", 0.6293, 0.0463, 0.8939], ["Sr", 0.6968, 0.5, 0.8438], ["O", 0.7243, 0.4716, 0.6495], ["O", 0.0229, 0.2652, 0.6983], ["O", 0.1434, 0.242, 0.6487], ["Sr", 0.4767, 0.3591, 0.717], ["Sr", 0.265, 0.2684, 0.7811], ["O", 0.4156, 0.0936, 0.8615], ["O", 0.9995, 0.7181, 0.645], ["Al", 0.153, 0.2233, 0.8405], ["O", 0.1527, 0.0041, 0.6405], ["O", 0.5281, 0.6236, 0.6459], ["O", 0.5782, 0.4238, 0.7992], ["O", 0.2461, 0.1661, 0.6954], ["Sr", 0.1004, 0.6391, 0.692], ["Sr", 0.6585, 0.5208, 0.9242], ["O", 0.8756, 0.6491, 0.7111], ["Al", 0.6453, 0.1262, 0.8112], ["Sr", 0.4071, 0.7364, 0.819], ["Sr", 0.4861, 0.3651, 0.6335], ["Al", 0.1171, 0.6406, 0.7602], ["O", 0.714, 0.2198, 0.8437], ["O", 0.6619, 0.826, 0.5996], ["O", 0.1586, 0.3019, 0.5983], ["O", 0.2688, 0.7306, 0.7391], ["O", 0.6215, 0.3083, 0.8954], ["Sr", 0.1563, 0.4728, 0.6312], ["Sr", 0.0171, 0.596, 0.943], ["O", 0.6644, 0.7606, 0.9034], ["Sr", 0.1296, 0.7341, 0.8755], ["O", 0.6665, 0.1755, 0.6503], ["O", 0.8436, 0.6671, 0.965], ["O", 0.5116, 0.0159, 0.6007], ["Al", 0.8939, 0.5468, 0.6284], ["O", 0.3533, 0.6647, 0.6002], ["O", 0.344, 0.453, 0.6871], ["O", 0.4407, 0.49, 0.7558], ["O", 0.6831, 0.4495, 0.7518], ["O", 0.2441, 0.8581, 0.8264], ["O", 0.6691, 0.8379, 0.9638], ["O", 0.995, 0.1344, 0.9142], ["O", 0.428, 0.1991, 0.7552], ["Al", 0.5798, 0.2804, 0.7783], ["O", 0.6261, 0.9559, 0.8095], ["O", 0.8627, 0.6807, 0.6008], ["O", 0.289, 0.4361, 0.9177], ["O", 0.2907, 0.9491, 0.9163], ["O", 0.2497, 0.4109, 0.8293], ["Al", 0.3153, 0.9835, 0.9508], ["O", 0.7041, 0.76, 0.8456], ["Sr", 0.8379, 0.9295, 0.8042], ["Al", 0.0928, 0.7254, 0.8079], ["Al", 0.5157, 0.6703, 0.6126], ["Sr", 0.8774, 0.109, 0.6624], ["O", 0.0003, 0.0918, 0.764], ["Al", 0.8195, 0.4866, 0.7279], ["Sr", 0.7234, 0.2183, 0.9311], ["O", 0.4803, 0.1268, 0.8049], ["O", 0.1707, 0.84, 0.599], ["Sr", 0.9897, 0.3955, 0.8298], ["O", 0.2147, 0.8991, 0.6895], ["O", 0.9639, 0.6243, 0.833], ["O", 0.4805, 0.9951, 0.9644], ["Al", 0.6112, 0.5439, 0.7713], ["Al", 0.0311, 0.8442, 0.618], ["O", 0.7298, 0.2442, 0.7824], ["Sr", 0.9173, 0.8603, 0.7385], ["Al", 0.5945, 0.1626, 0.8731], ["O", 0.4089, 0.6775, 0.8665], ["O", 0.7338, 0.3424, 0.7032], ["Sr", 0.7734, 0.7052, 0.6723], ["O", 0.4883, 0.4879, 0.8723]]}, "definitions": "The barrier for holes is the channel's valence edge less the insulator's, and that for electrons is the insulator's conduction edge less the channel's. By our own rule, the glass's valence edge passes over one filled level for every 20 anions, which in oxides usually puts it 0.2 to 0.7 eV under the highest, and with nitrogen can put it further. Its conduction edge passes over up to as many empty levels that are spread over fewer than ten atoms.", "run_times": ["r²SCAN and HSE06 on the channel's crystal (8 atoms): 8 s on 16 vCPUs (Intel Xeon).", "melt, quench and vibrations of the glass with PET-MAD, 6 runs (108 atoms): 1,453 to 2,055 s each on 4 vCPUs (AMD EPYC).", "r²SCAN relaxation of the glass in the DFT code, 6 runs (108 atoms): 130 to 742 s each on 16 vCPUs (AMD EPYC).", "levels of the glass in the DFT code, once with HSE06 and twice with dielectric-dependent PBE0, 6 runs (108 atoms): 203 to 327 s each on 16 vCPUs (AMD EPYC).", "melt and quench of the insulator on the channel with PET-MAD, 10 runs (288 atoms): 897 to 3,015 s each on 16 vCPUs (AMD EPYC, Intel Xeon).", "r²SCAN relaxation of the stack in the DFT code, 10 runs (384 atoms): 194 to 441 s each on 16 vCPUs (AMD EPYC, Intel Xeon)."]}